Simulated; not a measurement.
{"formula": "SrSb2O6", "space_group": "P-31m", "property": "orbital make-up of the electronic states", "method": {"name": "r²SCAN, with Löwdin's projections of the states", "program": "our DFT code", "known_error": "In our tests on 61 crystals, our DFT code and VASP agreed within 0.05 eV on a centre and 1 point on a share nine times in ten, but another choice of orbitals often changes a share by 10 to 60% of itself, and typically moves a centre by 0.1 eV, or by 0.3 for an early metal's d and 0.7 for a metal's p."}, "notes": ["Our DFT code projects the states on free atoms' orbitals, made orthogonal by Löwdin's method, and our own script averages over energy, so counts and shares are approximate.", "A shell's centre is the mean energy of the middle 80% of its filled states, over all its element's atoms, and its marks are the means around their 10% and 90% points. Its count includes its share of the bonds, so a formally empty shell has one too.", "What a shell has below the lowest energy that is counted, as in the 2s bands of N, O and F, is left out, so its count can be short.", "Energies are from the valence-band top, and states are counted down to −12 eV, or −17 for Sb 5s. A shell may have gaps between its marks, so its centre is a mean and needn't be a level. Weight in a distant band can pull a mark far out, and the centre too.", "The shares of the highest filled and the lowest empty state are means over any states that are degenerate with them. Those within 0.3 eV can differ, since a flatter band nearby can outweigh that state.", "The empty d shell of Sr is projected on for the shares, and not for the counts.", "The d shell of Sr is wide enough to take in part of the neighbours' states, so its weight in the filled states can be too high.", "These states are calculated without spin–orbit coupling, which would split Sb 5p.", "The remaining notes are on the crystal's structure and ground state.", "The gap in r²SCAN is typically 20 to 30% too narrow, by our tests."], "caution": "Some of these results are doubtful; see the notes after them.", "values": {"filled_shells": {"Sb 5s": {"electrons_per_atom": 0.7, "centre_eV": -7.26, "lower_mark_eV": -8.5, "upper_mark_eV": -5.9}, "Sb 5p": {"electrons_per_atom": 1.1, "centre_eV": -3.85, "lower_mark_eV": -4.8, "upper_mark_eV": -2.3}, "O 2p": {"electrons_per_atom": 5.1, "centre_eV": -1.72, "lower_mark_eV": -4.9, "upper_mark_eV": -0.2}}, "shares_within_0.3_eV_of_the_valence_band_top_percent": {"O 2p": 97, "Sr 4d": 1, "the rest": 2}, "shares_within_0.3_eV_of_the_conduction_band_bottom_percent": {"Sb 5s": 30, "O 2p": 24, "the rest": 45}, "shares_of_the_highest_filled_state_percent": {"O 2p": 98, "the rest": 2}, "shares_of_the_lowest_empty_state_percent": {"Sb 5s": 29, "O 2p": 21, "the rest": 50}}, "structure": {"cell": {"a": 5.291, "c": 5.397}, "sites": [["Sr", "1a", 0, 0, 0], ["Sb", "2d", "1/3", "2/3", 0.5], ["O", "6k", 0.3771, 0, 0.295]], "relaxed_in": "r²SCAN", "starting_structure": "a measured one from the Crystallography Open Database"}, "ground_state": {"method": "r²SCAN", "program": "our DFT code", "energy_above_hull_meV_per_atom": 0, "magnetic_order": "none"}, "notes_on_the_results": {"notes": ["The rest of the states lies in shells that aren't named, such as most elements' outer s, or in no orbital, as between the atoms. At the conduction-band bottom it is so large that the named shells are a poor description. Most metals' empty p shells aren't projected on, so their neighbours' counts and shares take in part of that weight."]}, "run_times": {"this_property": ["Our DFT code, r²SCAN single point with density of states, 2 runs (9 atoms, 180 k-points, 1,584-point k-mesh for the density of states): 5 to 10 s each on 16 vCPUs (AMD EPYC).", "Of these, the runs added for the analysis of the shells used 2.7 vCPU-minutes.", "Of these, the runs added for the analysis of the band edges used 80 vCPU-seconds."]}}